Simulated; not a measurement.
{"formula": "Rb3NaV2Cl9", "space_group": "C2/m", "property": "magnetic ordering temperature, exchange couplings and magnons", "method": {"name": "r²SCAN+U+rVV10 (U = 1 eV on V) fit to collinear orders' energies, with a classical Monte Carlo", "program": "The DFT code and UppASD 6.0.2", "known_error": "On oxides and fluorides with a U it was mostly too low, and came within a quarter of the measured ordering temperature for 7 of 9 in our first test but only 1 of 11 in a second, where it gave 0.1 to 2 times the measured one, and it was far too high for a ferromagnetic iodide."}, "notes": ["These values belong to the calculated collinear order, which may well not be the real one, and another order would have others.", "The couplings are from the energies of collinear orders, with the relaxed crystal held. 19 runs were made, in cells of up to 60 atoms. The k-meshes have 12 to 36 points.", "The Curie–Weiss temperature is much rougher than an ordering temperature, and can have the wrong sign where couplings compete.", "A coupling's neighbours are the number of such pairs that an atom of its first site has, on average.", "With the same couplings, quantum spins S would have mean-field and Curie–Weiss temperatures (S + 1)/S times as large as these classical ones.", "With a U the couplings and magnons may still be too strong. Classical spins order too low, which can hide that in the temperature.", "The remaining notes are on the crystal's structure and ground state.", "In our tests on five chlorides and bromides, the gap in r²SCAN with a U was up to 1.5 eV too narrow.", "r²SCAN+U+rVV10 can choose the wrong magnetic order, or give one to a crystal that really has none.", "With a U, an order of the d orbitals can distort a crystal far more than it really does."], "caution": "Some of these results are doubtful; see the notes after them.", "structure": {"cell": {"a": 12.195, "b": 7.109, "c": 8.734, "beta": 90.5}, "sites": [["Rb", "2a", 0, 0, 0], ["Rb", "4i", 0.3324, 0, 0.3432], ["Na", "2c", 0, 0, 0.5], ["V", "4i", 0.3351, 0, 0.8368], ["Cl", "2b", 0, 0.5, 0], ["Cl", "4e", 0.25, 0.25, 0], ["Cl", "4i", 0.1742, 0, 0.683], ["Cl", "8j", 0.0862, 0.2602, 0.3186]], "relaxed_in": "r²SCAN+U+rVV10 (U = 1 eV on V)", "starting_structure": "a calculated one from the Alexandria database"}, "values": {"neel_temperature_K": 31, "mean_field_temperature_K": 109, "curie_weiss_temperature_K": 62, "model_keeps_the_order": true, "magnon_bandwidth_meV": 58, "mean_spins_with_what_they_induce_μB": {"V": 2.5}, "chief_couplings": [{"pair": "V–V", "distance_Å": 4.91, "neighbours": 1, "spins": "parallel", "J_meV": 21.7}, {"pair": "V–V", "distance_Å": 7.06, "neighbours": 4, "spins": "opposed", "J_meV": -1.5}, {"pair": "V–V", "distance_Å": 7.11, "neighbours": 2, "spins": "parallel", "J_meV": -5.1}, {"pair": "V–V", "distance_Å": 7.17, "neighbours": 2, "spins": "parallel", "J_meV": 0.8}, {"pair": "V–V", "distance_Å": 8.64, "neighbours": 2, "spins": "parallel", "J_meV": 5.0}, {"pair": "V–V", "distance_Å": 8.68, "neighbours": 1, "spins": "parallel", "J_meV": -1.1}]}, "ground_state": {"method": "r²SCAN+U+rVV10", "program": "dft", "energy_above_hull_meV_per_atom": 27, "magnetic_order": "antiferromagnetic"}, "notes_on_the_results": {"notes": ["They are fitted to E = −Σ J e·e over pairs of unit vectors, so a positive J favours parallel spins. There are 9 couplings, out to 8.7 Å, which take in those of longer bonds. Of the couplings, 3 are too small to tell from none, and taken as none. The fit misses the energies by 0.62 meV per spin, where those energies span 38 meV per spin. With only 7 of the couplings it misses by 0.76, so the others may be standing in for something else, and the results are rough.", "All of one atom's couplings add up to: V +28.2 meV. In such a sum each counts as positive where it favours this order. In the model, parallel spins lie 6.1 meV per spin above this order, with the structure held.", "In the model this order is stable against every small turn, so no spiral, canting or other order lies lower.", "The order's stiffness depends on distant couplings, which stand in for all longer ones, so the Monte Carlo's figure is rough.", "The magnons are from linear spin-wave theory without anisotropy, and long waves travel at 4.4 km/s in the fastest direction and 1.7 in the slowest. But the long waves depend too much on distant couplings for that to be given as a value.", "The remaining notes are on the crystal's structure and ground state.", "The crystal's relaxation began in space group P-3m1 with 15 atoms in the primitive cell, and didn't keep that symmetry."]}, "run_times": {"this_property": ["r²SCAN+U+rVV10 single point, 19 runs (spin-polarised): from 8 s (30 atoms, 36 k-points) to 1.9 min (60 atoms, 18 k-points) on 16 vCPUs, summing to 21 min.", "UppASD, classical Heisenberg Monte Carlo temperature scan with the model's ground state and spin waves (4 spins and 24 couplings per cell, supercells of some thousands of spins): 18 s on 16 vCPUs (Intel Xeon).", "Together these used 5.7 vCPU-hours."]}}